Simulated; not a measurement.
{"formula": "SrNiCuAl5", "space_group": "Imm2", "property": "electric field gradients and quadrupole couplings", "method": {"name": "r²SCAN", "program": "our DFT code", "known_error": "In our tests on 74 crystals, 83 quadrupole couplings of various elements lay typically 10% from the measured ones, and within 25% four times in five, though small ones can be far off."}, "notes": ["The gradients are for atoms at rest. Vzz is the tensor's principal value of largest size. A coupling is the size of eQVzz/h, for the isotope's tabulated quadrupole moment Q (Stone, IAEA, INDC(NDS)-0833, 2021). A site's number counts its element's sites in the structure's order.", "The gradient at Ni is less sure than the known error says. In our repeats of gradients over 0.3 × 10²¹ V/m² that passed our other checks, our DFT code's and VASP's sizes differed by over a quarter at 17 of 48 sites of Ni and 12 of 44 of Ir, against 4% of all others.", "At Sr, Ni, Al1, Al2 and Al3, a coarser mesh of k-points may change the gradient by up to a quarter, or by 0.04 × 10²¹ V/m² where it is small."], "caution": "Some of these results are doubtful; see the notes after them.", "values": {"sites": {"Sr": {"Vzz_1e21_V_per_m2": 5.56, "asymmetry": 0.13, "isotope": "87Sr", "quadrupole_coupling_size_MHz": 41.0, "highest_NQR_line_MHz": 6.83}, "Ni": {"Vzz_1e21_V_per_m2": -1.12, "asymmetry": 0.97, "isotope": "61Ni", "quadrupole_coupling_size_MHz": 4.37, "highest_NQR_line_MHz": 2.51}, "Cu": {"Vzz_1e21_V_per_m2": 0.54, "asymmetry": 0.52, "Vzz_axis": "along b", "isotope": "63Cu", "quadrupole_coupling_size_MHz": 2.89, "highest_NQR_line_MHz": 1.51}, "Al1": {"Vzz_1e21_V_per_m2": -4.27, "asymmetry": 0.19, "isotope": "27Al", "quadrupole_coupling_size_MHz": 15.2, "highest_NQR_line_MHz": 4.51}, "Al2": {"Vzz_1e21_V_per_m2": 2.16, "asymmetry": 0.61, "isotope": "27Al", "quadrupole_coupling_size_MHz": 7.66, "highest_NQR_line_MHz": 2.16}, "Al3": {"Vzz_1e21_V_per_m2": -1.88, "asymmetry": 0.56, "isotope": "27Al", "quadrupole_coupling_size_MHz": 6.68, "highest_NQR_line_MHz": 1.9}}}, "structure": {"cell": {"a": 4.007, "b": 7.172, "c": 9.779}, "sites": [["Sr", "2a", 0, 0, 0], ["Ni", "2b", 0, 0.5, 0.2339], ["Cu", "2b", 0, 0.5, 0.7596], ["Al", "2b", 0, 0.5, 1.0007], ["Al", "4d", 0, 0.1826, 0.6609], ["Al", "4d", 0, 0.1915, 0.3406]], "relaxed_in": "r²SCAN", "starting_structure": "a calculated one from the Open Quantum Materials Database"}, "ground_state": {"method": "r²SCAN", "program": "our DFT code", "energy_above_hull_meV_per_atom": 0, "magnetic_order": "none"}, "notes_on_the_results": {"notes": ["At Cu, a coarser mesh of k-points changes the gradient by 12%.", "By Löwdin's projections, Cu's d orbitals hold 9.68 electrons, and dxy + dx²−y² − (dxz + dyz)/2 − dz² is +0.01, with z along the axis of Vzz. These counts move charge from anions to cations, so they compare only between sites with like neighbours, and to about 0.03 electron. A positive imbalance makes Vzz more positive, but uneven p orbitals, which aren't counted, often outweigh it.", "Where the asymmetry is near 1, Vzz's sign and axis say little."]}, "run_times": {"this_property": ["Our DFT code, r²SCAN single point with electric field gradients, 2 runs (8 atoms): 15 s (1,536 k-points) and 25 s (2,880 k-points) on 16 vCPUs (AMD EPYC).", "Our DFT code, r²SCAN single point (8 atoms, 640 k-points): 32 s on 4 vCPUs (AMD EPYC).", "Together these used 13 vCPU-minutes."]}}